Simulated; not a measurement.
{"step": "Ge–H + H in a bond of the channel → bare Ge + H₂, in a cell of charge −1", "site": "a dangling bond on Ge, backed by two Ge and one O", "place": "0.9 Å into the Ge from interface 1, the upper (001) face of Ge under Al₂O₃", "stack": "Al₂O₃ on Ge(001)", "series": ["H that takes the H off one passivated site (at H102, a dangling bond on Ge, backed by two Ge and one O) in a stack of Al₂O₃ on Ge(001), by that H", "the step X–H + H in a bond of the channel → bare X + H₂, in a cell of charge −1 (X is the site's own atom), at the dangling bonds in a stack of Al₂O₃ on Ge(001)"], "model": "The clean cell has 242 atoms and is 11.4 × 11.4 Å in the plane. It repeats 17 Å of Ge and 13 Å of amorphous Al₂O₃, with no vacuum. The cell is a periodic stack of 17 Å of Ge(001), at its own r²SCAN lattice in the plane, and 13 Å of amorphous Al₂O₃, of about 3.1 g/cm³. The channel's two faces have 25 Ge–O and 4 Ge–H bonds, and 2 Ge–Ge between their own atoms. The film has just enough oxygen to close every shell. The learned potentials NEP89 and PET-MAD melted the film and cooled it over about 140 ps, with restraints that kept the faces' chosen bonds, the layers and a small dipole, and kept it from crystallising. It was chosen from several such quenches for a clean gap and a weak field in the channel, in r²SCAN. r²SCAN made and undid 12 defects in it, to let it settle, and relaxed its atoms and its period. A real interface has many local structures, and this is only one model. ", "method": "Plane-wave PAW DFT in our DFT code, with waves that fade out about a cutoff of 510 eV and end at 561, the one k-point (¼, ¼, ¼) and 0.01 eV of Gaussian smearing. A model of springs sketched routes for this step, with its possible partners and the sides from which they meet. A learned potential followed those, and proposed 4 routes. The meta-GGA r²SCAN took a single point at each one's top, and relaxed the ends of each, with all atoms free in a fixed lattice. It ran a climbing-image nudged elastic band of five inner images on 3 of them, and the one with about the lowest top is given, with a preference for the named bonds and for low ends. The screened hybrid HSE06 then relaxed that route's ends and band again. The values in the double range-separated hybrid HISS are single points on HSE06's structures. A charge's periodic images are removed by this study's own solution of Komsa and Pasquarello's model for layered dielectrics. A band edge is the bulk's in the same functional, lined up by the potential in its layer. Every functional's start, top and end were solved with a search for lower electronic states. This is one step at one site of one model, and another mechanism can be lower. The energies have no vibrations, tunnelling or temperature.", "known_errors": "Against 10 measured activation energies of H₂'s reaction with dangling bonds and of the H's loss, with zero-point terms, HSE06 was 0.35 eV off on average (16% of their size). That missed our marks, but beat predicting no change between like cases. The others' mean misses were: HISS 0.36 eV (17%), r²SCAN 0.39 eV (18%). At the Si and Ge of a channel, its barriers counted from H₂ in the gas were on average 0.33 eV too low (21%), and its energies to free an H atom 0.48 eV too high (18%). Some of the measured barriers count from H₂ dissolved in the oxide, which could move that first error by 0.1 eV (6%) either way. Those are all in Si, SiGe, SiC or SiO₂, and no other material's, passivant's or step's energy was checked. This stack's HSE06 barrier for holes from Ge into amorphous Al₂O₃, as a mean over its interfaces, is 0.90 eV (28%) under one laboratory's measurement. In 162 cases drawn at random, a wider search from another seed found a top over 0.1 eV lower in r²SCAN for 11, by up to 1.05 eV (65% of its barrier). In 124 cases, VASP's r²SCAN barrier on the same structures differed by 0.01 eV on average (0.9%). A site alone was relaxed once from the clean stack's structure, with no search for lower forms. ", "notes": ["In r²SCAN another route's start, with the reactants placed otherwise, lies 0.13 eV under this one's, so the barrier from there is that much higher."], "conventions": "The reaction energy is the end's less the start's. Each is this route's own local minimum, with the reactants or the products side by side, and their lowest form can lie well under it. Atoms keep their numbers in the clean stack, but for added ones and the site's own H, which follow those, and z runs across the layers. Each near atom is given in one periodic image, so a bond may cross the cell's edge. An IAO charge is an atom's charge in our DFT code's intrinsic atomic orbitals. This thin cell's gap is wider than the bulk's, so it can hold a carrier on atoms that it would leave in a thick layer.", "bonds_in_HSE06": {"broken": ["Ge90–H244", "Ge91–H243", "Al237–H244"], "formed": ["O97–Al237", "H243–H244"]}, "barrier_eV": {"HSE06": 0.57, "HISS": 0.72, "r²SCAN": 0.51}, "reverse_barrier_eV": {"HSE06": 1.6, "HISS": 1.67, "r²SCAN": 1.65}, "reaction_energy_eV": {"HSE06": -1.03, "HISS": -0.95, "r²SCAN": -1.14}, "eV over the neutral dangling bond alone, H₂ in the gas and an electron at the conduction edge of Ge": {"start": {"HSE06": 0.59, "HISS": 0.41, "r²SCAN": 0.81}, "top": {"HSE06": 1.16, "HISS": 1.13, "r²SCAN": 1.32}, "end": {"HSE06": -0.44, "HISS": -0.54, "r²SCAN": -0.33}}, "agreement_of_the_functionals": {"spread_of_the_barrier": "0.21 eV, or 37% of HSE06's barrier", "all_give_the_reaction_energy_one_sign": true}, "paths": {"HSE06": {"distance_along_it_angstrom": [0.0, 1.38, 2.84, 4.19, 5.38, 7.09, 8.19], "uncorrected_energy_eV": [0.0, 0.57, -0.34, -0.66, -0.77, -0.94, -1.02], "lengths_angstrom": {"Ge81–H244": [2.68, 2.58, 2.71, 3.23, 3.62, 4.86, 5.63], "Ge90–H244": [1.89, 2.31, 2.85, 3.89, 4.67, 5.91, 6.06], "Ge91–H243": [1.54, 1.64, 2.28, 2.27, 2.34, 2.56, 3.02], "O97–Al237": [3.11, 2.26, 1.96, 1.94, 1.93, 1.93, 1.94], "Al237–H244": [1.65, 1.72, 2.46, 3.35, 4.0, 4.74, 5.09], "H243–H244": [2.56, 1.18, 0.75, 0.76, 0.75, 0.75, 0.75]}}, "r²SCAN": {"distance_along_it_angstrom": [0.0, 1.4, 2.62, 4.04, 5.52, 6.85, 8.28], "uncorrected_energy_eV": [0.0, 0.5, -0.27, -0.7, -0.83, -0.97, -1.13], "lengths_angstrom": {"Ge81–H244": [2.69, 2.58, 2.66, 3.18, 3.72, 4.61, 5.7], "Ge90–H244": [1.87, 2.3, 2.75, 3.77, 4.75, 5.51, 6.04], "Ge91–H243": [1.54, 1.63, 2.2, 2.28, 2.34, 2.61, 3.07], "O97–Al237": [3.1, 2.21, 1.97, 1.93, 1.93, 1.93, 1.93], "Al237–H244": [1.66, 1.72, 2.32, 3.25, 4.02, 4.29, 5.11], "H243–H244": [2.56, 1.22, 0.75, 0.76, 0.75, 0.74, 0.74]}}}, "hydrogen's_vibrations_in_r²SCAN": {"moving_atoms_with_all_others_held": ["H243", "H244"], "harmonic_modes_per_cm": {"start": [608, 726, 853, 1185, 1609, 2064], "top": ["831i", 690, 859, 1015, 1434, 1649], "end": [217, 240, 302, 347, 424, 4372]}, "zero_point_energy_to_add_eV": {"barrier": {"H": -0.087, "D": -0.061}, "reverse_barrier": {"H": -0.016, "D": -0.011}, "reaction_energy": {"H": -0.071, "D": -0.05}}}, "rates": {"about": "Estimates as (kT/h) exp(−barrier/kT), with any zero-point term above, and with no entropy or tunnelling. They are for atoms that already lie as at that end, so the supply of a reactant isn't in them. A barrier under 0.15 eV has none, nor has a path with no top between its ends, or an end that is held or that lies over a dip. The isotope ratio is from the harmonic partition functions of the modes above. An error of 0.1 eV is a factor of 18 at 125 °C, and of 6 at 400 °C.", "forward at 125 °C": {"log10_per_second": {"HSE06": 6.8, "HISS": 4.9, "r²SCAN": 7.6}, "spread_in_decades": 2.7, "rate_over_that_with_D_for_every_moving_H": 2.3}, "forward at 400 °C": {"log10_per_second": {"HSE06": 9.5, "HISS": 8.4, "r²SCAN": 10.0}, "spread_in_decades": 1.6, "rate_over_that_with_D_for_every_moving_H": 1.8}, "reverse at 125 °C": {"log10_per_second": {"HSE06": -7.1, "HISS": -8.0, "r²SCAN": -7.8}, "spread_in_decades": 0.9, "rate_over_that_with_D_for_every_moving_H": 2.5}, "reverse at 400 °C": {"log10_per_second": {"HSE06": 1.3, "HISS": 0.8, "r²SCAN": 0.9}, "spread_in_decades": 0.5, "rate_over_that_with_D_for_every_moving_H": 2.2}}, "electrons_in_HSE06": {"gap of Ge, eV": 0.67, "start": {"iao_charges": {"H243": -0.04, "H244": -0.24, "Ge91": 0.47, "Ge81": -0.09, "Ge90": 0.9}}, "top": {"iao_charges": {"H243": 0.06, "H244": -0.23, "Ge91": 0.34, "Ge81": -0.09, "Ge90": 0.86}, "localised orbitals over the valence edge of Ge": [{"eV": -0.5, "spin": "both", "filling": 1.0, "largest_shares": {"H244": 0.1, "Ge91": 0.06, "H243": 0.05, "Ge86": 0.03}}, {"eV": -0.37, "spin": "both", "filling": 1.0, "largest_shares": {"H244": 0.09, "Ge91": 0.05, "Ge86": 0.05, "Ge81": 0.05}}]}, "end": {"iao_charges": {"H243": 0.02, "H244": -0.01, "Ge91": 0.19, "Ge81": -0.09, "Ge90": 0.83}, "localised orbitals over the valence edge of Ge": [{"eV": -0.27, "spin": "both", "filling": 1.0, "largest_shares": {"Ge91": 0.28, "Ge88": 0.09, "Ge81": 0.07}}]}}, "ends_in_HSE06": {"start": [{"atom": "H243", "bonds_angstrom": {"Ge91": 1.54}}, {"atom": "H244", "bonds_angstrom": {"Al237": 1.652, "Ge90": 1.893}, "bond_angles_degrees": [101.1]}, {"atom": "Ge91", "bonds_angstrom": {"H243": 1.54, "O99": 1.884, "Ge88": 2.418, "Ge81": 2.427}, "bond_angles_degrees": [97.5, 103.8, 108.5, 111.3, 111.5, 121.3]}, {"atom": "Ge81", "bonds_angstrom": {"Ge91": 2.427, "Ge76": 2.436, "Ge73": 2.462, "Ge90": 2.486}, "bond_angles_degrees": [102.7, 103.1, 103.9, 111.2, 116.0, 119.1]}, {"atom": "Ge90", "bonds_angstrom": {"O97": 1.804, "O101": 1.815, "H244": 1.893, "Ge82": 2.467, "Ge81": 2.486}}], "end": [{"atom": "H243", "bonds_angstrom": {"H244": 0.745}}, {"atom": "H244", "bonds_angstrom": {"H243": 0.745}}, {"atom": "Ge91", "bonds_angstrom": {"O99": 2.005, "Ge81": 2.456, "Ge88": 2.459}, "bond_angles_degrees": [98.6, 99.3, 108.0]}, {"atom": "Ge81", "bonds_angstrom": {"Ge76": 2.44, "Ge73": 2.452, "Ge91": 2.456, "Ge90": 2.483}, "bond_angles_degrees": [102.5, 106.3, 109.6, 110.3, 113.0, 114.5]}, {"atom": "Ge90", "bonds_angstrom": {"O101": 1.788, "O97": 1.886, "Ge82": 2.448, "Ge81": 2.483}, "bond_angles_degrees": [85.8, 103.3, 112.8, 113.0, 117.7, 120.4]}]}, "near_atoms_in_HSE06_angstrom": {"start": {"H244": [0.23, -0.5, 0.05], "H243": [-1.38, 1.48, 0.03], "Al237": [0.75, -0.29, 1.6], "Ge90": [1.85, -1.01, -0.8], "O97": [1.11, -2.61, -0.43], "O223": [-1.02, -0.55, 2.12], "O198": [0.7, 1.54, 1.86], "Ge91": [-0.67, 2.15, -1.17], "O101": [2.51, -0.28, 0.72], "Ge81": [0.73, 0.57, -2.37], "O99": [0.38, 3.37, -0.18], "Ge89": [-0.44, -3.51, -0.58], "Al161": [-1.3, 0.93, 3.15], "Al133": [-0.11, 3.1, 1.59], "O146": [1.39, -0.57, 3.27], "Ge86": [-2.25, -2.18, -1.84], "Ge73": [-0.89, -0.87, -3.54], "O182": [-1.7, 2.52, 2.36], "O105": [-3.69, -1.36, 1.06], "Al209": [4.15, 0.47, 1.4], "Ge94": [-4.44, -1.27, -0.64], "Ge82": [3.53, -2.13, -2.22], "Ge76": [2.09, 2.01, -3.77], "Ge88": [-2.26, 3.55, -2.32], "Ge92": [1.7, 4.59, -0.88], "O106": [4.69, 2.11, 0.73], "O131": [5.33, -0.56, 0.38], "Al153": [-5.37, -1.3, 1.95], "O98": [-4.99, 3.51, -0.33], "O207": [5.51, 0.21, 2.76], "Ge75": [-0.82, 4.93, -3.74], "O130": [-4.32, 3.87, 2.4], "Al156": [5.5, 3.63, 1.54]}, "top, those over 0.1 Å from the start": {"H244": [0.0, 0.0, 0.0], "H243": [-0.75, 0.9, -0.04], "Al237": [0.7, -0.44, 1.51], "Ge90": [1.93, -0.93, -0.89], "O97": [0.88, -2.14, 0.04], "O223": [-1.04, -0.66, 2.09], "O198": [0.61, 1.46, 1.89], "O101": [2.49, -0.19, 0.64], "Ge89": [-0.43, -3.36, -0.47], "O146": [1.38, -0.65, 3.2], "Ge75": [-0.82, 5.02, -3.66]}, "end, those over 0.1 Å from the start": {"H244": [-3.99, 1.18, 0.91], "H243": [-3.38, 1.56, 0.72], "Al237": [0.75, -0.56, 1.56], "Ge90": [1.97, -0.86, -0.94], "O97": [0.67, -1.8, 0.07], "O223": [-1.03, -0.67, 1.98], "O198": [0.58, 1.37, 1.83], "Ge91": [-0.84, 2.04, -0.84], "O101": [2.48, -0.15, 0.63], "Ge81": [0.61, 0.7, -2.31], "O99": [0.51, 3.37, -0.18], "Ge89": [-0.5, -3.27, -0.45], "Al161": [-1.23, 0.87, 3.01], "O146": [1.4, -0.71, 3.22], "Ge86": [-2.3, -2.08, -1.86], "Ge88": [-2.18, 3.54, -2.25], "Ge75": [-0.84, 5.06, -3.62]}}, "other_routes_in_r²SCAN": ["Its top lies 0.19 eV over the given one's, and in it Ge89–O97 also breaks, Ge91–H243 doesn't change as named, Ge89–O107 also forms and H243–H244 doesn't change as named.", "Its top lies 0.01 eV under the given one's."], "run_times": ["r²SCAN relaxation in our DFT code (242 atoms): 102 s on 16 vCPUs (AMD EPYC).", "r²SCAN single point with a search for lower states in our DFT code, 5 runs (241 to 243 atoms): 150 to 292 s each on 16 vCPUs (AMD EPYC, Intel Xeon).", "sketches of the reaction's routes from a model of springs: 5 s on 2 vCPUs (AMD EPYC).", "searches for saddles and their ends with a learned potential, and not DFT (243 atoms): 34 s on one shared H100.", "r²SCAN single point in our DFT code, 4 runs (243 atoms): 58 to 254 s each on 16 vCPUs (AMD EPYC, Intel Xeon).", "r²SCAN relaxation of a reaction's end in our DFT code, 9 runs (241 to 243 atoms): 164 to 528 s each on 16 vCPUs (AMD EPYC, Intel Xeon, Intel Xeon 6975P-C).", "r²SCAN elastic band in our DFT code, 3 runs (243 atoms): 1,258 to 1,838 s each on 32 vCPUs (AMD EPYC 9755, Intel Xeon).", "HSE06 relaxation in our DFT code (242 atoms): 231 s on 32 vCPUs (AMD EPYC).", "HSE06 single point with a search for lower states in our DFT code, 2 runs (241 to 242 atoms): 46 to 51 s each on one H100.", "HSE06 relaxation of a reaction's end in our DFT code, 3 runs (241 to 243 atoms): 360 to 524 s each on 32 vCPUs (AMD EPYC, Intel Xeon).", "HSE06 elastic band in our DFT code (243 atoms): 4,077 s on 32 vCPUs (AMD EPYC).", "HSE06 single point with a search for lower states in our DFT code, 3 runs (243 atoms): 1,004 to 2,392 s each on 32 vCPUs (AMD EPYC, Intel Xeon).", "HISS single point with a search for lower states in our DFT code, 3 runs (243 atoms): 1,180 to 1,391 s each on 32 vCPUs (AMD EPYC, Intel Xeon).", "HISS single point with a search for lower states in our DFT code (242 atoms): 83 s on one H200.", "HISS single point with a search for lower states in our DFT code (241 atoms): 61 s on one H100.", "r²SCAN displacements of hydrogen in our DFT code, 3 runs (243 atoms): 464 to 684 s each on 16 vCPUs (AMD EPYC)."]}